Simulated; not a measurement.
{"formula": "InAl3P4", "space_group": "P-43m", "property": "a dopant's or impurity's charge states, levels and formation energy", "of": {"defect": "Sr on Al's site"}, "series": ["Guests on Al's site in InAl3P4 (P-43m)", "Sr on Al's site in different crystals"], "results": {"r²SCAN": {"method": {"name": "r²SCAN supercell at one k-point, searched from several starting structures in PBEsol, corrected for its size, and set against HSE06's band edges, with the energies of the states that are stable or nearly so from a larger supercell of 96 atoms", "program": "VASP 6.6.1 for the supercells and the alignment of the band edges, and our DFT code for the host's permittivities, gap in HSE06 and competing phases, with our own scripts for the search, the relaxations and the size correction", "known_error": "As it's run here, 23 levels of single acceptors were 0.20 eV from measured ones on average, or 48% of their mean depth, and mostly too deep. It gave no value for 1 more, which may be the harder ones. The tests of the method as it's run here weren't blind: the calculation, and our rules for which values count, were refined after results on those cases had been seen, though nothing was fitted to them. With earlier builds and no larger supercell, a blind test missed our pass mark on 15 acceptors, whose depths were 0.20 eV from measured ones on average (75% of the mean depth), and mostly too large. Formation energies were checked only for 8 interstitial 3d metals in Si, and were 0.43 eV (16%) from measured ones on average, and mostly too low.", "formation_energies": "They are VASP's, all raised by 0.01 eV, which is our DFT code's difference from it on single points at a charge of −1, each with its own elements. That is because VASP's PAW files here are lighter."}, "values": {"host_band_gap_in_HSE06_eV": 2.4, "stable_charges": [0, -1], "transition_levels": [{"charges": "0/-1", "above_valence_band_eV": 0.75, "below_conduction_band_eV": 1.65}], "formation_energy_with_fermi_level_at_valence_band_top_eV": {"+1": 3.06, "0": 2.96, "-1": 3.71}, "formation_energy_with_fermi_level_in_mid_gap_eV": 2.51, "growth_for_these_energies": {"favours_the_defect": "most", "chemical_potentials_from_elements_at_0_K_eV": {"Sr": -2.39, "Al": -1.25}, "in_equilibrium_with": ["the phases into which the crystal would decompose, in its place", "solid InP from the Materials Project", "solid AlP from the Materials Project", "solid SrP₃ from the Materials Project", "solid SrIn₂P₂ from the Materials Project"]}, "unpaired_electrons": {"0": 1, "-1": 0}}, "bader_charges": {"method": "Bader's partition of r²SCAN's density in our DFT code, on VASP's structures and spins, in units of e. They are usually much smaller than formal charges.", "by_the_cell's_charge": {"0": {"guest": 1.42, "atom_that_it_replaces": 2.2, "nearest_neighbours": [{"element": "P", "count": 4, "mean_charge": -1.72, "in_the_perfect_crystal": -1.89}]}, "−1": {"guest": 1.41, "atom_that_it_replaces": 2.2, "nearest_neighbours": [{"element": "P", "count": 4, "mean_charge": -1.84, "in_the_perfect_crystal": -1.89}]}}}, "second_code": {"method": "Our DFT code repeated the stable states in r²SCAN as single points on VASP's structures and spins, with its own PAW files and its own energies of the elements. It then searched each for a lower electronic state, with the spin free and the atoms held. The structures, the band edges, any change in a larger supercell and any hydrogen-like estimate are taken from the first calculation, so those aren't checked.", "levels_above_valence_band": {"(0/−1)": {"VASP_eV": 0.75, "dft_eV": 0.74, "difference_as_percent_of_the_gap": -0.5}}, "formation_energy_from_the_elements_in_mid_gap": {"VASP_eV": 1.37, "dft_eV": 1.38, "difference_as_percent": 0.7}, "search_by_charge": {"0": "It found no state more than 0.05 eV lower.", "−1": "It found no state more than 0.05 eV lower."}}, "g0w0": {"method": "Our DFT code ran G₀W₀ from r²SCAN, without spin–orbit coupling, on the host's own cell, with a k-mesh of 3×3×3, and on the defect's closed shells, with the supercell's 48 sites and one k-point. A closed shell's quasiparticle gives the level with the atoms held, and our own code corrects that for the cell's size, taking its charge as a point. VASP's energy of the relaxation that follows is added where an electron leaves, and subtracted where one arrives. A level that takes several electrons at once is the mean of its steps. These levels weren't converged in the cell's size or checked against measurements, and a d or f level can depend strongly on the functional from which G₀W₀ starts.", "host's_gap_eV": 2.68, "levels": {"(0/−1)": {"r²SCAN's_level_as_percent_of_HSE06's_gap": 31, "G₀W₀'s_level_above_its_valence_band_eV": 0.7, "as_percent_of_its_gap": 26, "steps": [{"from_charge": -1, "to_charge": 0, "G₀W₀'s_level_with_the_atoms_held_eV": 0.4, "r²SCAN's_relaxation_energy_eV": 0.18, "change_in_a_larger_supercell_eV": 0.13}]}}}}, "HSE06": {"method": {"name": "HSE06 supercell at one k-point, with the atoms relaxed from where r²SCAN left them after a search in PBEsol, and corrected for its size, with r²SCAN's changes of energy in a larger supercell of 96 atoms", "program": "Our DFT code, after the semilocal runs in VASP 6.6.1, with our own scripts for the search, the relaxations and the size correction", "known_error": "As it's run here, 22 levels of single acceptors were 0.12 eV from measured ones on average, or 29% of their mean depth. It gave no value for 2 more, which may be the harder ones. The tests of the method as it's run here weren't blind: the calculation, and our rules for which values count, were refined after results on those cases had been seen, though nothing was fitted to them."}, "values": {"host_band_gap_eV": 2.4, "stable_charges": [1, 0, -1], "transition_levels": [{"charges": "+1/0", "above_valence_band_eV": 0.04, "below_conduction_band_eV": 2.36}, {"charges": "0/-1", "above_valence_band_eV": 0.65, "below_conduction_band_eV": 1.76}], "capture_of_a_carrier": {"charge_before": 0, "captures": "electron", "zero_phonon_line_eV": 1.76, "relaxation_energy_eV": 0.26, "mean_phonon_energy_meV": 33, "huang_rhys_factor": 7.8, "classical_barrier_to_nonradiative_capture_eV": 2.18, "emission_peak_if_radiative_eV": 1.5, "emission_width_at_300_K_eV": 0.29}}}, "DD-RSH-CAM": {"method": {"name": "DD-RSH-CAM supercell at one k-point, with the atoms relaxed from where r²SCAN left them after a search in PBEsol, and corrected for its size, with r²SCAN's changes of energy in a larger supercell of 96 atoms", "program": "Our DFT code, after the semilocal runs in VASP 6.6.1, with our own scripts for the search, the relaxations and the size correction", "known_error": "As it's run here, 20 levels of single acceptors were 0.53 eV from measured ones on average, or 122% of their mean depth, and mostly too deep. We count that as a miss. It gave no value for 4 more, which may be the harder ones. The tests of the method as it's run here weren't blind: the calculation, and our rules for which values count, were refined after results on those cases had been seen, though nothing was fitted to them."}, "values": {"host_band_gap_eV": 2.55, "stable_charges": [1, 0, -1], "transition_levels": [{"charges": "+1/0", "above_valence_band_eV": 0.15, "below_conduction_band_eV": 2.39}, {"charges": "0/-1", "above_valence_band_eV": 0.77, "below_conduction_band_eV": 1.78}], "capture_of_a_carrier": {"charge_before": 0, "captures": "electron", "zero_phonon_line_eV": 1.78, "relaxation_energy_eV": 0.25, "mean_phonon_energy_meV": 33, "huang_rhys_factor": null, "classical_barrier_to_nonradiative_capture_eV": 2.35, "emission_peak_if_radiative_eV": 1.53, "emission_width_at_300_K_eV": 0.28}}}}, "formation_energy_from_the_elements_in_mid_gap": {"about": "The guest comes from its element at 0 K, and any atom that it replaces returns to its own, so no compound limits their chemical potentials. The Fermi level is in the middle of HSE06's gap, and each method has its own lowest charge there. The elements have r²SCAN's structures and magnetic orders in each method, but for weak moments and moves worth under 0.05 eV, and any change that r²SCAN found in a larger supercell is added in each. Unless it's noted otherwise, the r²SCAN and rev-vdW-DF2 values are VASP's, shifted by our DFT code's difference from it on single points in r²SCAN. The HSE06 value comes from the same code and supercells as its levels, with no dispersion forces. The rev-vdW-DF2 value comes from single points in VASP on r²SCAN's structures and spins, at each charge within 0.5 eV of the lowest in r²SCAN. HSE06's and rev-vdW-DF2's formation energies haven't been checked against measurements.", "r²SCAN": {"program": "VASP, shifted towards our DFT code", "charge": -1, "energy_eV": 1.38}, "HSE06": {"program": "our DFT code", "charge": -1, "energy_eV": 1.45, "by_charge_with_fermi_level_at_valence_band_top_eV": {"+1": 1.96, "0": 2.0, "−1": 2.65}}, "rev-vdW-DF2": {"program": "VASP, shifted towards our DFT code", "charge": -1, "energy_eV": 1.44}, "agreement": {"on_the_sign": "they agree", "spread_eV": 0.07, "spread_as_percent_of_the_mean_size": 5}}, "explaining_quantities": {"about": "These are for the first supercell, and the charges that came out stable, except those whose energy is only an estimate. Each functional relaxes from the last one's structure, and stops once it's predicted to gain under 8 meV more (16 in r²SCAN, after its first step), so distances may be a few hundredths of an Å off its own minimum, or still the last one's. One k-point can split bonds that should be equal, by as much as 6% for a soft centre in a narrow gap, and so a splitting of that size doesn't show a real distortion. A guest's move off its site may be false too. Orbitals are Kohn–Sham ones at the supercell's one k-point, which misses the band edges, and count from that functional's own valence-band top with no correction for the cell's charge, so they aren't transition levels. The nearest atoms needn't all be bonded.", "host_band_edges_on_r²SCAN's_structure_with_the_mean_potentials_aligned": {"r²SCAN": {"valence_band_top_eV": 0.0, "conduction_band_bottom_eV": 2.06}, "HSE06": {"valence_band_top_eV": -0.28, "conduction_band_bottom_eV": 2.12}}, "host_static_permittivity_in_r²SCAN_principal_values": [10.2, 10.2, 10.2], "r²SCAN": {"moments_and_shares": "within VASP's atomic spheres", "nearest_atoms_of_the_replaced_atom_Å": {"P": [2.38, 2.38, 2.38, 2.38]}, "by_charge": {"0": {"nearest_atoms_Å": {"P": [2.78, 2.81, 2.85, 2.88]}, "guest_off_its_site_Å": 0.51, "largest_move_of_a_host_atom_Å": 0.77, "the_cell's_moment_μB": 1, "moment_on_the_guest_μB": 0.04, "highest_filled_orbital": {"eV": -0.01, "percent_on_the_guest": 13}, "lowest_empty_orbital": {"eV": 0.38, "percent_on_the_guest": 10}}, "-1": {"nearest_atoms_Å": {"P": [2.81, 2.81, 2.82, 2.82]}, "guest_off_its_site_Å": 0.09, "largest_move_of_a_host_atom_Å": 0.47, "the_cell's_moment_μB": 0, "highest_filled_orbital": {"eV": 0.12, "percent_on_the_guest": 11}, "lowest_empty_orbital": {"eV": 2.43, "percent_on_the_guest": 3}}}}, "HSE06": {"moments_and_shares": "Hirshfeld's and Voronoi's, in our DFT code", "nearest_atoms_of_the_replaced_atom_Å": {"P": [2.38, 2.38, 2.38, 2.39]}, "by_charge": {"+1": {"nearest_atoms_Å": {"P": [2.84, 2.84, 2.87, 2.87]}, "guest_off_its_site_Å": 0.47, "largest_move_of_a_host_atom_Å": 0.73, "the_cell's_moment_μB": 2, "moment_on_the_guest_μB": 0.17, "highest_filled_orbital": {"eV": -0.37, "percent_on_the_guest": 5}, "lowest_empty_orbital": {"eV": 0.6, "percent_on_the_guest": 9}}, "0": {"nearest_atoms_Å": {"P": [2.8, 2.81, 2.83, 2.85]}, "guest_off_its_site_Å": 0.38, "largest_move_of_a_host_atom_Å": 0.83, "the_cell's_moment_μB": 1, "moment_on_the_guest_μB": 0.08, "highest_filled_orbital": {"eV": -0.07, "percent_on_the_guest": 6}, "lowest_empty_orbital": {"eV": 0.78, "percent_on_the_guest": 7}}, "-1": {"nearest_atoms_Å": {"P": [2.79, 2.79, 2.8, 2.8]}, "guest_off_its_site_Å": 0.08, "largest_move_of_a_host_atom_Å": 0.45, "the_cell's_moment_μB": 0, "highest_filled_orbital": {"eV": 0.03, "percent_on_the_guest": 7}, "lowest_empty_orbital": {"eV": 2.81, "percent_on_the_guest": 2}}}}, "DD-RSH-CAM": {"moments_and_shares": "Hirshfeld's and Voronoi's, in our DFT code", "nearest_atoms_of_the_replaced_atom_Å": {"P": [2.38, 2.38, 2.38, 2.38]}, "by_charge": {"+1": {"nearest_atoms_Å": {"P": [2.84, 2.84, 2.87, 2.87]}, "guest_off_its_site_Å": 0.48, "largest_move_of_a_host_atom_Å": 0.73, "the_cell's_moment_μB": 2, "moment_on_the_guest_μB": 0.17, "highest_filled_orbital": {"eV": -0.37, "percent_on_the_guest": 5}, "lowest_empty_orbital": {"eV": 0.8, "percent_on_the_guest": 9}}, "0": {"nearest_atoms_Å": {"P": [2.79, 2.81, 2.83, 2.84]}, "guest_off_its_site_Å": 0.39, "largest_move_of_a_host_atom_Å": 0.83, "the_cell's_moment_μB": 1, "moment_on_the_guest_μB": 0.08, "highest_filled_orbital": {"eV": -0.07, "percent_on_the_guest": 7}, "lowest_empty_orbital": {"eV": 0.99, "percent_on_the_guest": 7}}, "-1": {"nearest_atoms_Å": {"P": [2.78, 2.79, 2.8, 2.8]}, "guest_off_its_site_Å": 0.08, "largest_move_of_a_host_atom_Å": 0.45, "the_cell's_moment_μB": 0, "highest_filled_orbital": {"eV": 0.03, "percent_on_the_guest": 7}, "lowest_empty_orbital": {"eV": 2.98, "percent_on_the_guest": 2}}}}}, "structure": {"host": {"relaxed_in": "r²SCAN", "relaxed_by": "our DFT code", "cell": {"a": 5.579}, "sites": [["In", "1a", 0, 0, 0], ["Al", "3c", 0, 0.5, 0.5], ["P", "4e", 0.261, 0.261, 0.261]], "starting_structure": "an ordered model of a disordered alloy, made by putting other elements into a structure from the Materials Project or the Crystallography Open Database and relaxing it with the learned potential PET-OMat"}, "defect_in_r²SCAN": {"supercell_vectors_Å": [[-5.579, -5.579, 5.579], [-5.579, 5.579, 5.579], [-5.579, 0.0, -11.159]], "the_16_nearest_atoms_from_the_guest_by_charge_Å": {"0": [["P", -1.94, 1.66, -1.1], ["P", 1.8, -1.77, -1.24], ["P", 1.52, 1.45, 1.92], ["P", -1.68, -1.42, 1.87], ["Al", 2.82, 0.03, -2.38], ["In", -0.16, 2.9, -2.34], ["In", -0.18, -2.89, -2.36], ["Al", -3.05, 0.04, -2.34], ["Al", 2.72, 2.85, 0.53], ["Al", 2.82, -2.91, 0.52], ["P", 1.28, 1.31, -3.68], ["Al", -2.98, -2.81, 0.55], ["Al", -3.03, 2.91, 0.5], ["P", -1.62, -1.31, -3.7], ["In", -0.13, -2.76, 3.26], ["Al", 2.71, 0.03, 3.31]], "-1": [["P", 1.79, 1.49, 1.57], ["P", -1.75, 1.5, -1.6], ["P", -1.69, -1.66, 1.52], ["P", 1.7, -1.64, -1.53], ["In", 0.04, 2.74, 2.8], ["In", -0.01, 2.74, -2.84], ["Al", -2.87, 2.77, -0.04], ["Al", -2.85, -0.13, 2.8], ["Al", 2.89, 2.77, 0.01], ["Al", 2.87, -0.13, -2.82], ["In", 0.01, -2.93, 2.8], ["Al", -2.87, -0.07, -2.86], ["Al", 2.9, -0.07, 2.84], ["In", 0.02, -2.92, -2.83], ["Al", -2.86, -2.95, 0.02], ["Al", 2.89, -2.95, -0.05]]}}}, "notes": {"on all the methods": ["Charges from +3 to −1 were calculated, in a supercell of 48 atoms whose images lie 9.7 Å apart. There, at one mean-value k-point, away from Γ, VASP relaxed 57 defect structures with PBEsol, and then, with r²SCAN, the best at each charge that the defect held. A relaxation stops, often at its first step in the second functional, once it is predicted to gain under 4 meV more in the first or 8 meV in the second (16 after its first step), and that gain is counted. One that runs out of steps may have up to 50 meV left. The size correction (after Kumagai and Oba) uses a static permittivity of 10.2. Of the structures in PBEsol, 28 began from random distortions, at charges of +1, 0 and −1. Where PBEsol left other forms near the best there, the lowest few were relaxed in r²SCAN too. Last, eight in PBEsol began from the best structure of a nearby charge. That stage found no clearly lower state that is counted. Since the first supercell's size can decide between close structures, two more of them, at a charge of 0, were relaxed in r²SCAN in a larger one too. No clearly lower state came of that.", "Only the nearest neighbours are listed, so longer bonds may be left out.", "Every value leaves out spin–orbit coupling, which in r²SCAN narrows the host's gap by 0.04 eV (2%).", "The host was relaxed with its symmetry kept. On a coarser k-mesh that both codes took, VASP's gap with the supercell's PAW files differs from our DFT code's in HSE06 by +0.001 eV (+0.1%), and in DD-RSH-CAM by +0.004 eV (+0.1%).", "DD-RSH-CAM's share of exact exchange comes from the electronic permittivity in r²SCAN, and wasn't made self-consistent. Fitted to the screening in the random-phase approximation on r²SCAN's bands, its inverse range is 1.23 Å⁻¹.", "The search can still miss a lower structure. In 91 settled defects of a random sample, twelve further random starting structures at each charge that they held lowered the least energy at some Fermi level by over 0.1 eV in 11, in r²SCAN's first supercell. The median of those falls was 0.4 eV (17% of the gap), and the largest 1.9 eV. Counting unstable charges too, 27 of 424 states fell by over 0.1 eV. This record's values include no such further random structures.", "To scale any error here, 0.1 eV is 4.2% of this crystal's gap in HSE06. The tests and other runs of ours that the methods' notes cite mostly used earlier builds of the programs."], "on r²SCAN": ["Aligned by the mean electrostatic potential, HSE06's valence-band top lies 0.28 eV below r²SCAN's, and its conduction-band bottom 0.06 eV above r²SCAN's, whose gap is 2.06 eV with the supercell's settings. Unless it is said below, a deep level stays put while those edges move, so its depth changes by that edge's shift.", "With r²SCAN, VASP also relaxed the states that are stable or nearly so in a larger supercell, of 96 atoms whose images lie 13.7 Å apart, and corrected them likewise. That changed their energies by +0.09 eV at +1, −0.02 eV at 0, +0.05 eV at 0 with the hole trapped and +0.11 eV at −1. The results include those changes, while the structures and the relaxation that follows a capture are the first cell's. Any other charge takes the change of the nearest one that was repeated without a trapped carrier. Counting from the valence-band top, the first cell alone gave (0/−1) at 0.69 eV. A still larger cell might move the formation energy by up to as much again, either way.", "No positive state was found to be stable in the gap (though the crossing (+1/0) lies only 0.10 eV inside the valence band).", "At a charge of −1, it has 4 P at 2.81 Å, where Al had 4 P at 2.38 Å. At a charge of 0, with one unpaired electron and 43% of the atoms' spin on one P, it has 4 P at 2.78 to 2.88 Å, where Al had 4 P at 2.38 Å, and lies 0.5 Å off the site, and one P atom has moved 0.8 Å away from the defect's site.", "These energies put the crystal 12 meV per atom above its competing phases of other formulas, which is within the functional's error, so it is taken as level with them, which narrows the chemical potentials' range or fixes them.", "Of that relaxation, 0.06 eV is the correction for the cell's size, mostly for the ions' polarisation beyond it. The motion and its forces are only those within the cell. By the forces that set off that motion, the phonons' mean energy is 26 meV. That makes the band 0.21 eV wide at half its height in the cold, and 0.30 eV at 300 K. The two states' parabolas cross 1.5 eV up, which is the classical barrier to capture without light. Any error in HSE06's gap passes into these energies. Stiff modes rule the phonons' mean energy, and far softer ones the atoms' motion, so that Huang–Rhys factor can't be trusted. In our tests of an earlier version of this method in GaN, emission peaks were 0.15 to 0.9 eV too low, or 4 to 26% of its gap.", "These numbers aren't settled, and are only for information. With the Fermi level at the valence-band top, the formation energy came out at 4.62 eV at a charge of +3 and 3.62 eV at +2.", "The supercell's shape and volume were held, and the strain around this Sr reaches its images, so the formation energies may be too high or too low.", "At a charge of +1, where it isn't stable, the last carriers may be the band's own, which only so small a cell holds near the defect. HSE06 often makes so wide a gap too narrow, by a few tenths of an eV or, in the widest, by over 2 eV, so levels may lie further from one edge or both than is given, and one just inside the true gap may be missed. The edges' error also passes into the formation energies of charged states, and of those with a shallow or localised carrier.", "The chemical potentials rest on energies at 0 K in r²SCAN, by our DFT code, of the elements, the host and any competing phases, each relaxed within its symmetry and searched for lower magnetic states in small cells. Those phases were picked from lists of known and predicted crystals by earlier calculations and learned potentials' estimates, so one may have been missed. Unmeasured cells that seem to be only the host with a little of the guest weren't counted."], "on HSE06": ["Our DFT code then relaxed the perfect cell and eight of the defect's structures in HSE06, on the same lattice. The perfect cell's atoms moved by up to 0.01 Å, which gained 0.00 eV, and the defect's structures were given the same moves beforehand. The valence-band top and the gap of 2.40 eV are HSE06's by our DFT code for the crystal's own cell, whose atoms were relaxed likewise, but on a k-mesh and with its symmetry kept. That hardly changed the gap.", "At each structure's end our DFT code searched for a lower electronic state, with the net spin free. The atoms were held in that search, so it can miss a state that is lower only once they have moved. At a charge of +3 the state that counts is that search's, with opposed moments and no net spin, and lies 0.20 eV below the state with no net spin from which the search began, which is part of its gain on relaxing.", "With r²SCAN, VASP also relaxed the states that are stable or nearly so in a larger supercell, of 96 atoms whose images lie 13.7 Å apart, and corrected them likewise. That changed their energies by +0.09 eV at +1, −0.02 eV at 0 and +0.11 eV at −1. HSE06 wasn't run in that cell, and its energies at those charges are given the same changes. Any other charge takes the change of the nearest one that was repeated without a trapped carrier. Where its own hole is spread and not trapped, that state takes the change of the one without it.", "As the Fermi level rises through the gap, the defect's charge goes from +1 to 0, then −1. (+1/0) lies 0.04 eV above the valence-band top and 2.36 eV below the conduction-band bottom. (0/−1) lies 0.65 eV above the valence-band top and 1.76 eV below the conduction-band bottom.", "Counting from the valence-band top, the study from r²SCAN's energies, in the same gap, has (0/−1) at 0.75 eV.", "At a charge of −1, it has 4 P at 2.79 Å, where Al had 4 P at 2.38 Å. At a charge of 0, with one unpaired electron and 52% of the atoms' spin on one P, it has 4 P at 2.80 to 2.85 Å, where Al had 4 P at 2.38 Å, and lies 0.4 Å off the site, and one P atom has moved 0.8 Å away from the defect's site. At a charge of +1, with two unpaired electrons and 53% of the atoms' spin on two P, it has 4 P at 2.84 to 2.87 Å, where Al had 4 P at 2.38 Å, and lies 0.5 Å off the site, and 2 P atoms have moved 0.7 Å away from the defect's site.", "The defect's own relaxation in HSE06 gained 0.22 eV at +3, 0.06 eV at +2, 0.01 eV at +1, 0.01 eV at 0 and 0.01 eV at −1.", "At a charge of 0 the defect can capture an electron from the conduction-band bottom, which frees 1.76 eV. The atoms then move, by 4.2 amu^½ Å in mass-weighted distance, and give 0.26 eV to phonons, so the emission peaks at 1.50 eV. Of that relaxation, 0.02 eV is the correction for the cell's size, mostly for the ions' polarisation beyond it. The motion and its forces are only those within the cell. By the forces that set off that motion, the phonons' mean energy is 33 meV, and so the Huang–Rhys factor is 7.8. That makes the band 0.22 eV wide at half its height in the cold, and 0.29 eV at 300 K. The two states' parabolas cross 2.2 eV up, which is the classical barrier to capture without light. Any error in HSE06's gap passes into these energies. Stiff modes rule the phonons' mean energy, so the Huang–Rhys factor is a lower bound. This hybrid's light, as it's calculated here, wasn't checked against measurement.", "The level (+1/0) lies so near the valence-band top that the charge +1 may not be stable. HSE06 often makes so wide a gap too narrow, by a few tenths of an eV or, in the widest, by over 2 eV, so levels may lie further from one edge or both than is given, and one just inside the true gap may be missed.", "The search can miss holes that are trapped on separate anions, and the hybrid was given a further start for them only where its notes say so, on one choice of atoms. So a state with several holes may lie lower than any here, by some tenths of an eV or more, which would move or add levels on the valence band's side."], "on DD-RSH-CAM": ["Our DFT code then relaxed the perfect cell and eight of the defect's structures in DD-RSH-CAM, on the same lattice. The perfect cell's atoms hardly moved. The valence-band top and the gap of 2.55 eV are DD-RSH-CAM's by our DFT code for the crystal's own cell, whose atoms were relaxed likewise, but on a k-mesh and with its symmetry kept. That hardly changed the gap. DD-RSH-CAM's share of exact exchange falls from 100% at short range to 13% at long range, which is the inverse of the crystal's electronic permittivity, and is half way between at 0.4 Å.", "At each structure's end our DFT code searched for a lower electronic state, with the net spin free. The atoms were held in that search, so it can miss a state that is lower only once they have moved. At a charge of +3 the state that counts is that search's, with opposed moments and no net spin, and lies 0.17 eV below the state with no net spin from which the search began, which is part of its gain on relaxing.", "With r²SCAN, VASP also relaxed the states that are stable or nearly so in a larger supercell, of 96 atoms whose images lie 13.7 Å apart, and corrected them likewise. That changed their energies by +0.09 eV at +1, −0.02 eV at 0 and +0.11 eV at −1. DD-RSH-CAM wasn't run in that cell, and its energies at those charges are given the same changes. Any other charge takes the change of the nearest one that was repeated without a trapped carrier. Where its own hole is spread and not trapped, that state takes the change of the one without it.", "As the Fermi level rises through the gap, the defect's charge goes from +1 to 0, then −1. (+1/0) lies 0.15 eV above the valence-band top and 2.39 eV below the conduction-band bottom. (0/−1) lies 0.77 eV above the valence-band top and 1.78 eV below the conduction-band bottom.", "Counting from the valence-band top, the study from r²SCAN's energies, in HSE06's gap of 2.4 eV, has (0/−1) at 0.75 eV.", "At a charge of −1, it has 4 P at 2.79 Å, where Al had 4 P at 2.38 Å. At a charge of 0, with one unpaired electron and 52% of the atoms' spin on one P, it has 4 P at 2.79 to 2.84 Å, where Al had 4 P at 2.38 Å, and lies 0.4 Å off the site, and one P atom has moved 0.8 Å away from the defect's site. At a charge of +1, with two unpaired electrons and 53% of the atoms' spin on two P, it has 4 P at 2.84 to 2.87 Å, where Al had 4 P at 2.38 Å, and lies 0.5 Å off the site, and 2 P atoms have moved 0.7 Å away from the defect's site.", "The defect's own relaxation in DD-RSH-CAM gained 0.19 eV at +3, 0.06 eV at +2, 0.01 eV at +1, 0.01 eV at 0 and 0.01 eV at −1.", "At a charge of 0 the defect can capture an electron from the conduction-band bottom, which frees 1.78 eV. The atoms then move, by 4.3 amu^½ Å in mass-weighted distance, and give 0.25 eV to phonons, so the emission peaks at 1.53 eV. Of that relaxation, 0.02 eV is the correction for the cell's size, mostly for the ions' polarisation beyond it. The motion and its forces are only those within the cell. By the forces that set off that motion, the phonons' mean energy is 33 meV. That makes the band 0.21 eV wide at half its height in the cold, and 0.28 eV at 300 K. The two states' parabolas cross 2.4 eV up, which is the classical barrier to capture without light. Any error in DD-RSH-CAM's gap passes into these energies. Stiff modes rule the phonons' mean energy, and far softer ones the atoms' motion, so that Huang–Rhys factor can't be trusted. This hybrid's light, as it's calculated here, wasn't checked against measurement.", "The search can miss holes that are trapped on separate anions, and the hybrid was given a further start for them only where its notes say so, on one choice of atoms. So a state with several holes may lie lower than any here, by some tenths of an eV or more, which would move or add levels on the valence band's side."]}, "run_times": ["HSE06 single point, with a search for lower states, in our DFT code, 2 runs (48 atoms): 33 to 54 s each on 8 vCPUs (AMD EPYC).", "HSE06 relaxation, with a search for lower states, in our DFT code, 9 runs (48 atoms): 34 to 469 s each on 8 vCPUs (AMD EPYC, Intel Xeon).", "HSE06 band edges of the host in our DFT code, 2 runs (8 atoms): 5 to 9 s each on 16 vCPUs (AMD EPYC).", "HSE06 relaxation of the host's own cell in our DFT code (8 atoms): 13 s on 8 vCPUs (AMD EPYC).", "DD-RSH-CAM single point, with a search for lower states, in our DFT code, 2 runs (48 atoms): 41 to 67 s each on 8 vCPUs (AMD EPYC, Intel Xeon).", "DD-RSH-CAM relaxation, with a search for lower states, in our DFT code, 9 runs (48 atoms): 33 to 559 s each on 8 vCPUs (AMD EPYC, Intel Xeon).", "DD-RSH-CAM band edges of the host in our DFT code, 2 runs (8 atoms): 6 to 10 s each on 16 vCPUs (AMD EPYC).", "DD-RSH-CAM relaxation of the host's own cell in our DFT code (8 atoms): 36 s on 8 vCPUs (Intel Xeon).", "HSE06 single point of a reference in our DFT code, 2 runs (1 atoms): 11 to 14 s each on 8 vCPUs (AMD EPYC, Intel Xeon).", "r²SCAN single point, with a search for lower states, in our DFT code, 3 runs (48 atoms): 22 to 46 s each on 8 vCPUs (AMD EPYC, Intel Xeon).", "r²SCAN single point of a reference in our DFT code, 2 runs (1 atoms): 6 to 7 s each on 8 vCPUs (Intel Xeon).", "G₀W₀ of the host in our DFT code (8 atoms): 8 s on 16 vCPUs (Intel Xeon).", "G₀W₀ of a doped supercell in our DFT code (48 atoms): 29 s on 16 vCPUs (AMD EPYC)."]}